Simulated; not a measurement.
{"formula": "LaTiSbO6", "space_group": "P-31c", "property": "Mössbauer parameters", "of": {"nucleus": "121Sb"}, "method": {"name": "r²SCAN", "program": "dft", "known_error": "In our tests its isomer shifts missed 16 measured ones by 0.5 mm/s on average, and its quadrupole couplings missed 83 measured ones of various elements, three of them Sb's, by 10% in the median."}, "notes": ["The parameters are for atoms at rest. Velocities are for the γ ray of 37.13 keV. The coupling is eQVzz, for the ground level's tabulated quadrupole moment Q of −543 mb (Stone, IAEA, INDC(NDS)-0833, 2021).", "The isomer shift is against InSb, from the density at the nucleus by a straight line that is fitted to the measured shifts of 16 sites. In our tests that line put InSb itself at +0.47 mm/s, and not at zero. How well it ranks similar crystals hasn't been tested.", "Spin–orbit coupling is left out, which can move the gradients at and beside Sb. In our tests it moved some heavy elements' by next to nothing, and Bi's in Bi₂Se₃ by over half.", "The remaining notes are on the crystal's structure and ground state.", "In a wide-gap oxide of Ti, V, Nb, Ta, Mo or W, the gap in r²SCAN is typically 0 to 15% below the measured edge of absorption, by our tests."], "caution": "The crystal's structure or ground state is in some doubt; see the notes after the results.", "values": {"sites": {"Sb": {"isomer_shift_mm_per_s": 8.15, "quadrupole_coupling_mm_per_s": -0.73, "Vzz_1e21_V_per_m2": 1.67, "asymmetry": 0, "Vzz_axis": "along c"}}}, "structure": {"cell": {"a": 5.226, "c": 10.372}, "sites": [["La", "2b", 0, 0, 0], ["Ti", "2c", "1/3", "2/3", 0.25], ["Sb", "2d", "2/3", "1/3", 0.25], ["O", "12i", 0.002, 0.3754, 0.1445]], "relaxed_in": "r²SCAN", "starting_structure": "a calculated one from the Alexandria database"}, "ground_state": {"method": "r²SCAN", "program": "dft", "energy_above_hull_meV_per_atom": 8, "magnetic_order": "none"}, "notes_on_the_results": {"notes": ["By Löwdin's projections, Sb's valence shell holds 0.97 s and 1.77 p electrons, of which the p orbital along the axis of Vzz holds 0.58 electrons, and the two across it 0.59 each on average. These counts move charge from anions to cations, so they compare only between sites with like neighbours, and to about 0.03 electron. In our tests an imbalance of under 0.2 electron followed the gradient poorly. In a few test crystals an s electron was worth about −19 mm/s of shift, and a p electron +1.", "The remaining notes are on the crystal's structure and ground state.", "The crystal lies 8 meV per atom above another structure of this formula, one built by analogy with a form of LaTiTaO₆, in space group Pna2_1."]}, "run_times": {"this_property": ["r²SCAN single point with electric field gradients (18 atoms, 196 k-points): 13 s on 4 vCPUs (AMD EPYC).", "r²SCAN single point (18 atoms, 196 k-points): 18 s on 4 vCPUs (AMD EPYC).", "Together these used 2.1 vCPU-minutes."]}}